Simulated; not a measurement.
{"formula": "CaMgAuIn", "space_group": "Cmc2_1", "property": "plasma frequency and Fermi velocity", "method": {"name": "r²SCAN", "program": "The DFT code and BoltzTraP2 26.3.1", "known_error": "In our tests on 28 metals, its plasma frequencies missed the measured ones by 13% in the median and were mostly too high, most of all in the magnets Fe and FeSn, at 1.7 and 2.6 times the measured."}, "notes": ["BoltzTraP2 interpolated the bands from 3770 irreducible k-points. The sums over the Fermi surface are at 300 K, without spin–orbit coupling. The plasma frequency is Drude's, unscreened. All electrons are taken to have one mean free path λ, which isn't calculated. Correlations that make electrons heavier are left out."], "structure": {"cell": {"a": 4.483, "b": 10.452, "c": 7.999}, "sites": [["Ca", "4a", 0, 0.0626, 0], ["Mg", "4a", 0, 0.3451, 0.196], ["Au", "4a", 0, 0.2248, 0.5052], ["In", "4a", 0, 0.3629, 0.8067]], "relaxed_in": "r²SCAN", "starting_structure": "a calculated one from the Open Quantum Materials Database"}, "values": {"plasma_frequency_eV": 4.31, "rms_fermi_velocity_1e5_m_per_s": 6.52, "resistivity_times_mean_free_path_1e-16_ohm_m2": 18.5, "lowest_plasma_frequency_eV": 3.57, "highest_plasma_frequency_eV": 4.77, "resistivity_times_mean_free_path_along_best_axis_1e-16_ohm_m2": 15.5, "resistivity_times_mean_free_path_along_worst_axis_1e-16_ohm_m2": 24.5}, "ground_state": {"method": "r²SCAN", "program": "dft", "energy_above_hull_meV_per_atom": 4, "magnetic_order": "none"}, "notes_on_the_results": {"notes": ["The plasma frequency is 4.77 eV along c, 4.50 along a and 3.57 along b, with a root mean square of 4.31. On their own k-mesh, these sums have 0.39 states per eV and atom at the Fermi level.", "The resistivity times λ is 15.5 × 10⁻¹⁶ Ω m² along c, 17.7 along a and 24.5 along b, with a harmonic mean of 18.5."]}, "run_times": {"this_property": ["r²SCAN single point with band energies (8 atoms, 240 k-points, bands at 90 k-points): 38 s on 4 vCPUs (AMD EPYC).", "r²SCAN single point with band energies, 9 runs (8 atoms, 240 k-points): from 21 s (bands at 228 k-points) to 57 s (bands at 1,885 k-points) on 16 vCPUs (AMD EPYC), summing to 5.0 min.", "BoltzTraP2, band interpolation and Boltzmann transport, 4 runs (8 atoms, 5 bands): from 5 s (90 irreducible k-points) to 10 s (1,400 irreducible k-points) on 4 vCPUs (AMD EPYC), summing to 26 s.", "BoltzTraP2, band interpolation and Boltzmann transport (8 atoms, 5 bands, 3,770 irreducible k-points): 44 s on 32 vCPUs (AMD EPYC).", "Together these used 1.8 vCPU-hours."]}}